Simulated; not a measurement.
{"formula": "CsYZnSe3", "space_group": "Cmcm", "property": "relaxed structure and ground state", "method": {"name": "PBE+D3", "program": "dft", "in_general": "The crystal is relaxed with density functional theory in a plane-wave PAW code, using PBE+D3, with spin. That is PBE, a GGA functional, with the D3(BJ) correction for dispersion forces. DFT starts from a learned potential's guess (PET-MAD or PET-OMat) where that lies near the starting structure, and from the starting structure too where the guess goes far. A few collinear magnetic orders are tried wherever a moment survives, and the relaxation keeps the starting symmetry unless such an order lowers it. All this is at 0 K, for perfectly ordered crystals, without zero-point energy, spin–orbit coupling or a Hubbard U."}, "structure": {"cell": {"a": 4.113, "b": 15.815, "c": 10.847}, "sites": [["Cs", "4c", 0, 0.2576, 0.25], ["Y", "4a", 0, 0, 0], ["Zn", "4c", 0, 0.5392, 0.25], ["Se", "4c", 0, 0.9434, 0.25], ["Se", "8f", 0, 0.3806, 0.5576]], "relaxed_in": "PBE+D3", "starting_structure": "a measured one from the Crystallography Open Database", "before_relaxation": {"space_group": "Cmcm", "cell": {"a": 4.141, "b": 15.814, "c": 10.928}, "sites": [["Cs", "4c", 0, 0.259, 0.25], ["Y", "4a", 0, 0, 0], ["Zn", "4c", 0, 0.5406, 0.25], ["Se", "4c", 0, 0.9456, 0.25], ["Se", "8f", 0, 0.3813, 0.5578]]}}, "values": {"volume_Å3_per_atom": 29.4, "density_g_per_cm3": 4.93, "formation_energy_eV_per_atom": -1.435, "band_gap_eV": 2.14, "least_direct_gap_eV": 2.14, "magnetic_order": "none"}, "measured": ["Measured at 153 K: a = 4.141 Å, b = 15.814 Å and c = 10.928 Å (Mitchell et al., Inorganic Chemistry, 2002; COD 4317677). The relaxed volume is 1.4% smaller. In the measured cell, the relaxed fractional coordinates put every atom within 0.04 Å of its measured place."], "notes_on_the_results": {"notes": ["Relaxed CsYZnSe₃: space group Cmcm, 12 atoms in the primitive cell, 29.40 Å³ per atom, 4.93 g/cm³", "Neighbours: Cs has 8 Se (2 at 3.59, 4 at 3.66 and 2 at 3.86 Å). Y has 6 Se at 2.86 Å [YSe₆ octahedron]. Zn has 4 Se (2 at 2.44 and 2 at 2.55 Å) [ZnSe₄ tetrahedron, angles 107 to 117°]. Se1 has 2 Zn at 2.55 Å (107° apart), 2 Y at 2.86 Å and 2 Cs at 3.59 Å. Se2 has 1 Zn at 2.44 Å, 2 Y at 2.86 Å and 3 Cs (2 at 3.66 and 1 at 3.86 Å). The shortest Y–Zn distance is 3.46 Å.", "Formation energy: −1.435 eV per atom, from bcc Cs (space group Im-3m), hcp Y (space group P6_3/mmc), hcp Zn (space group P6_3/mmc) and trigonal Se (space group P3_121).", "Magnetism: no moments survive from a start with parallel spins.", "Band gap (PBE+D3): 2.14 eV, direct, at Γ."]}, "run_times": {"this_calculation": ["PBE+D3 single point, 2 runs (12 atoms): 9 s (120 k-points) and 10 s (48 k-points, spin-polarised) on 4 vCPUs (AMD EPYC).", "PBE+D3 relaxation (12 atoms, 48 k-points, 6 steps): 21 s on 4 vCPUs (Intel Xeon).", "PBE+D3 single point with band energies, 2 runs (12 atoms, 48 k-points): 9 s (bands at 8 k-points) and 18 s (bands at 49 k-points) on 4 vCPUs (Intel Xeon).", "s-dftd3, D3 dispersion energies at several volumes (12 atoms): 1 s on 4 vCPUs (AMD EPYC).", "Together these used 4.5 vCPU-minutes."]}}